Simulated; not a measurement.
{"formula": "Cu2MoS4", "space_group": "P-42m", "property": "orbital make-up of the electronic states", "method": {"name": "r²SCAN+rVV10, with Löwdin's projections of the states", "program": "our DFT code", "known_error": "In our tests on 61 crystals, our DFT code and VASP agreed within 0.05 eV on a centre and 1 point on a share nine times in ten, but another choice of orbitals often changes a share by 10 to 60% of itself, and typically moves a centre by 0.1 eV, or by 0.3 for an early metal's d and 0.7 for a metal's p."}, "notes": ["Our DFT code projects the states on free atoms' orbitals, made orthogonal by Löwdin's method, and our own script averages over energy, so counts and shares are approximate.", "A shell's centre is the mean energy of the middle 80% of its filled states, over all its element's atoms, and its marks are the means around their 10% and 90% points. Its count includes its share of the bonds, so a formally empty shell has one too.", "Energies are from the valence-band top, and states are counted down to −12 eV, or −17 for Mo 4d and S 3p. A shell may have gaps between its marks, so its centre is a mean and needn't be a level. Weight in a distant band can pull a mark far out, and the centre too.", "The shares of the highest filled and the lowest empty state are means over any states that are degenerate with them. Those within 0.3 eV can differ, since a flatter band nearby can outweigh that state.", "The rest of the states lies in shells that aren't named, such as most elements' outer s, or in no orbital, as between the atoms. Most metals' empty p shells aren't projected on, so their neighbours' counts and shares take in part of that weight.", "The remaining notes are on the crystal's structure and ground state.", "r²SCAN+rVV10 puts Cu's and Ag's filled d levels too high, so such a compound's gap is typically 0.6 to 1.1 eV too narrow, and can close."], "values": {"filled_shells": {"Cu 3d": {"electrons_per_atom": 9.6, "centre_eV": -2.61, "lower_mark_eV": -4.3, "upper_mark_eV": -1.1}, "Mo 4d": {"electrons_per_atom": 5.1, "centre_eV": null, "lower_mark_eV": null, "upper_mark_eV": -1.8}, "S 3p": {"electrons_per_atom": 4.5, "centre_eV": -3.26, "lower_mark_eV": -5.2, "upper_mark_eV": -0.6}}, "shares_within_0.3_eV_of_the_valence_band_top_percent": {"S 3p": 67, "Cu 3d": 30, "Mo 4d": 1, "the rest": 2}, "shares_within_0.3_eV_of_the_conduction_band_bottom_percent": {"Mo 4d": 48, "S 3p": 35, "Cu 3d": 10, "the rest": 7}, "shares_of_the_highest_filled_state_percent": {"S 3p": 71, "Cu 3d": 27, "the rest": 2}, "shares_of_the_lowest_empty_state_percent": {"Mo 4d": 40, "S 3p": 38, "Cu 3d": 12, "the rest": 10}}, "structure": {"cell": {"a": 5.36, "c": 5.166}, "sites": [["Cu", "2e", 0.5, 0, 0], ["Mo", "1a", 0, 0, 0], ["S", "4n", 0.2404, 0.2404, 0.2494]], "relaxed_in": "r²SCAN+rVV10", "starting_structure": "a calculated one from the Alexandria database"}, "ground_state": {"method": "r²SCAN+rVV10", "program": "our DFT code", "energy_above_hull_meV_per_atom": 75, "magnetic_order": "none"}, "notes_on_the_results": {"notes": ["Part of Mo 4d lies far down, among the s bands, which pull its lower mark down to −8.7 eV, and can pull its centre too, which comes out at −3.91 eV, so neither is given as a value.", "The remaining notes are on the crystal's structure and ground state.", "Another structure of this formula, one built by analogy with a form of Cu₂WS₄, in space group I-42m, lies 7 meV per atom below the crystal."]}, "run_times": {"this_property": ["Our DFT code, r²SCAN+rVV10 single point with density of states (7 atoms, 5×5×5 k-mesh, 11×11×11 k-mesh for the density of states): 11 s on 16 vCPUs (AMD EPYC)."]}}